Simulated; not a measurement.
{"formula": "LaGdO2", "space_group": "R-3m", "property": "a calculation that gave no result", "of": {"calculation": "the spins' linear response", "settings": {"transition": "Néel", "functional": "r2SCAN"}}, "method": {"name": "the spins' linear response, for the crystal as relaxed in r²SCAN", "program": "dft"}, "notes": ["The remaining notes are on the crystal's structure and ground state.", "Without a U, r²SCAN can turn an insulating oxide or halide with moments into a metal.", "r²SCAN can choose the wrong magnetic order in a metal."], "structure": {"cell": {"a": 3.508, "c": 17.949}, "sites": [["La", "3a", 0, 0, 0], ["Gd", "3b", 0, 0, 0.5], ["O", "6c", 0, 0, 0.2347]], "relaxed_in": "r²SCAN", "starting_structure": "a calculated one from the Alexandria database"}, "ground_state": {"method": "r²SCAN", "program": "dft", "energy_above_hull_meV_per_atom": 32, "magnetic_order": "antiferromagnetic"}, "notes_on_the_results": {"notes": ["The calculation in r²SCAN gave no ordering temperature. The response couldn't be completed, as happens where a moment dies on the finer mesh or the state is unstable, so there are no values."]}, "run_times": {"this_calculation": ["r²SCAN single point (8 atoms, 120 k-points, spin-polarised, light settings): 10 s on 4 vCPUs (AMD EPYC).", "r²SCAN single point with exchange couplings, stopped by an error (8 atoms, 686 k-points, spin-polarised): 2.9 min on 16 vCPUs (AMD EPYC).", "Together these used 46 vCPU-minutes."]}}